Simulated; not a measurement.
{"formula": "VS4", "space_group": "C2/c", "property": "a calculation that gave no result", "of": {"calculation": "a core-hole calculation", "settings": {"element": "V", "functional": "hse06"}}, "method": {"name": "a core-hole calculation in HSE06, for the crystal as relaxed in r²SCAN+rVV10", "program": "dft"}, "notes": ["The remaining notes are on the crystal's structure and ground state.", "Without a U, the gap in r²SCAN+rVV10 of a compound with moments on an open d shell can be several times too narrow.", "r²SCAN+rVV10 can choose the wrong magnetic order, or give one to a crystal that really has none."], "structure": {"cell": {"a": 12.807, "b": 10.345, "c": 6.792, "beta": 110.87}, "sites": [["V", "8f", 0.1259, 0.2486, 0.3759], ["S", "8f", 0.0168, 0.3464, 0.0278], ["S", "8f", 0.0318, 0.1509, 0.0422], ["S", "8f", 0.2225, 0.2021, 0.7443], ["S", "8f", 0.247, 0.0687, 0.5467]], "relaxed_in": "r²SCAN+rVV10", "starting_structure": "a measured one from the Crystallography Open Database"}, "ground_state": {"method": "r²SCAN+rVV10", "program": "dft", "energy_above_hull_meV_per_atom": 0, "magnetic_order": "antiferromagnetic"}, "notes_on_the_results": {"notes": ["The DFT code gave no binding energy, since with the hole the supercell's moments or occupations changed by more than it allows for a hole."]}, "run_times": {"this_calculation": ["HSE06 single point (40 atoms, 10 k-points, spin-polarised): 82 s on 16 vCPUs (AMD EPYC).", "PBEsol+U DFPT permittivity and Born charges with their ground state (40 atoms, 24 k-points, 96-point k-mesh for the field's response in a reduced basis, spin-polarised): 10 min on 32 vCPUs (AMD EPYC).", "pydefect, image-charge correction: 2 s on 4 vCPUs (Intel Xeon).", "HSE06 ΔSCF core-level binding energy from a ground state and a core-hole run, with its final state rejected (80 atoms, 5 k-points, spin-polarised): 85 min on 32 vCPUs (Intel Xeon).", "Together these used 51 vCPU-hours."]}}